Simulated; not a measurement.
{"formula": "Ta4Nb3W", "space_group": "Pmna", "property": "orbital make-up of the electronic states", "method": {"name": "r²SCAN, with Löwdin's projections of the states", "program": "our DFT code", "known_error": "In our tests on 61 crystals, our DFT code and VASP agreed within 0.05 eV on a centre and 1 point on a share nine times in ten, but another choice of orbitals often changes a share by 10 to 60% of itself, and typically moves a centre by 0.1 eV, or by 0.3 for an early metal's d and 0.7 for a metal's p."}, "notes": ["Our DFT code projects the states on free atoms' orbitals, made orthogonal by Löwdin's method, and our own script averages over energy, so counts and shares are approximate.", "A shell's centre is the mean energy of the middle 80% of its filled states, over all its element's atoms, and its marks are the means around their 10% and 90% points. Its count includes its share of the bonds, so a formally empty shell has one too.", "Energies are from the Fermi level, and states are counted down to −17 eV. A shell may have gaps between its marks, so its centre is a mean and needn't be a level. Weight in a distant band can pull a mark far out, and the centre too.", "Densities of states are of both spins, and are converged to about 5%, except beside narrow peaks and in dips. Those at the Fermi level are averaged over about 0.1 eV, so beside a steep edge they take in its tail.", "The rest of the states lies in shells that aren't named, such as most elements' outer s, or in no orbital, as between the atoms. Most metals' empty p shells aren't projected on, so their neighbours' counts and shares take in part of that weight.", "These states are calculated without spin–orbit coupling, which would split Ta 5d and W 5d."], "caution": "The crystal's structure or ground state is in some doubt; see the notes after the results.", "values": {"filled_shells": {"Ta 5d": {"electrons_per_atom": 4.0, "centre_eV": -1.76, "lower_mark_eV": -3.7, "upper_mark_eV": -0.3}, "Nb 4d": {"electrons_per_atom": 4.3, "centre_eV": -1.76, "lower_mark_eV": -3.7, "upper_mark_eV": -0.3}, "W 5d": {"electrons_per_atom": 4.9, "centre_eV": -1.93, "lower_mark_eV": -3.7, "upper_mark_eV": -0.5}}, "states_at_the_fermi_level_per_eV_per_atom": 1.14, "mean_states_per_eV_per_atom_in_ranges_from_the_fermi_level": {"−1.5 to 0 eV": 1.4, "−0.3 to 0 eV": 1.39, "0 to 0.3 eV": 1.04, "0 to 1.5 eV": 0.56}, "shares_at_the_fermi_level_percent": {"Ta 5d": 46, "Nb 4d": 31, "W 5d": 8, "the rest": 15}, "states_at_the_fermi_level_per_eV_per_atom_of_its_element": {"Ta 5d": 1.04, "Nb 4d": 0.95, "W 5d": 0.75}}, "structure": {"cell": {"a": 6.556, "b": 6.577, "c": 6.566}, "sites": [["Ta", "2a", 0, 0, 0], ["Ta", "2d", 0, 0.5, 0], ["Ta", "4g", 0.25, 0.2552, 0.25], ["Nb", "2b", 0.5, 0, 0], ["Nb", "4g", 0.25, 0.7463, 0.25], ["W", "2c", 0.5, 0.5, 0]], "relaxed_in": "r²SCAN", "starting_structure": "a calculated one from the Alexandria database"}, "ground_state": {"method": "r²SCAN", "program": "our DFT code", "energy_above_hull_meV_per_atom": 25, "magnetic_order": "none"}, "notes_on_the_results": {"notes": ["Within 1.5 eV of the Fermi level the density of states, per eV and atom and averaged over about 0.1 eV, is highest (1.71) at −0.40 eV. It stays above half of that from −1.93 to +0.33 eV, which reaches beyond those 1.5 eV. Within 1.5 eV of the Fermi level it is lowest (0.30) at +1.00 eV.", "The remaining notes are on the crystal's structure and ground state.", "Another structure of this formula, one from Alexandria in space group P4/mmm, lies 7 meV per atom below the crystal."]}, "run_times": {"this_property": ["Our DFT code, r²SCAN single point with density of states (16 atoms, 6×6×6 k-mesh, 10×10×10 k-mesh for the density of states): 81 s on 16 vCPUs (Intel Xeon)."]}}